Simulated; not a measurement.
{"material": "Rh(111) on LiF(110) (rock salt structure)", "family": "metal films on oxides and halides", "design": {"metal": "Rh(111)", "substrate": "LiF(110)"}, "interface": "Rh(111) on LiF(110) (rock salt structure)", "metal_structure": "fcc", "model": "A clean film on a clean face, at 0 K. It is strained to a common cell with at least six of its atoms to a layer, and never to a smaller one or a multiple of that, even where the two lattices match, so it usually meets the face at many different sites. The work of adhesion is the work to part them, or twice the metal's surface energy if that is less. The contact angle follows from it by the Young–Dupré equation.", "method": "r²SCAN+rVV10 with PAW at 450 eV, in the DFT code. The learned potential PET-MAD searched for the face's reconstruction and the film's placing, and DFT relaxed the lowest that it found, with the ceramic's lower half held and the film's outer layers rigid. There is no dipole correction. Each material's crystal and surface energy, and an insulator's band edges, were calculated once beforehand, and aren't among this design's timed runs.", "check_against_measurements": {"summary": "The work of adhesion was compared with published wetting, mostly read at second hand (Harding 1970, Ogino 1973, Li 1992, Gladkikh 2015, and others). Nearly all is of liquid drops, whose works were divided by 0.78, the median ratio of the liquids' measured tensions to the calculated surface energies. On 46 pairs, changes were 0.73 J/m² off, against 0.84 for predicting none, but changes of substrate alone were no better than predicting none, and Fe, Co and Ni on silica came out about 1 J/m² too low. So the least change is supported only for a change of metal. A single contact angle, fitted to all pairs, does better, at 0.60. Pairs that reacted in the laboratory were left out, though some are allowed here, such as Ti on MgO. The angle was not scored, and the height and the barrier are unchecked. Three pairs that were found later, on Y₂O₃ and BaTiO₃, were missed by 0.4 to 0.6 J/m², and leave those figures nearly as they are. Only 16 of the listed crystals were compared, so the rest are unchecked, as are films of Sb, Bi and compounds.", "properties": {"work of adhesion": {"bar": "missed, with an error in a change of 0.73 J/m² where at most 0.45 was allowed, and 73% of signs right where 80% were needed", "least_change_taken_as_resolved": "0.8 J/m²"}}, "failed": {"a work of adhesion's change between two substrates": "an error in a change of 0.68 J/m², against a bar of 0.45 and 0.60 for predicting no change"}}, "work_of_adhesion_J_per_m2": 0.71, "work_to_part_J_per_m2": 0.71, "work_to_part_before_sides_relax_J_per_m2": 0.78, "work_to_part_by_PET_MAD_J_per_m2": 0.47, "contact_angle_degrees": 137, "metal_surface_energy_J_per_m2": 2.67, "ceramic_surface_energy_mean_of_both_faces_J_per_m2": 1.05, "first_layer_above_highest_ceramic_atom_angstrom": 2.41, "first_layer_to_nearest_ceramic_atom": {"Rh–F": {"least_angstrom": 2.33, "mean_angstrom": 2.83}, "Rh–Li": {"least_angstrom": 2.81, "mean_angstrom": 2.9}}, "area_angstrom2": 78.1, "film_principal_strains": [-0.0019, -0.0308], "angle_as_laid_between_film_shortest_in_plane_bond_and_face_shortest_repeat_degrees": 6.7, "k_mesh": [4, 2, 1], "electron_barrier_with_HSE06_edges_eV": 6.27, "ceramic_HSE06_gap_on_its_mesh_eV": 11.8, "barrier_range_over_the_middle_atoms_eV": 0.27, "barrier_definition": "The bulk's HSE06 conduction edge, lined up on the electrostatic potential at the slab's middle atoms, less the slab's r²SCAN+rVV10 Fermi level. The range is the span of those atoms' line-ups. That span is between single sites of a thin, relaxed slab, and isn't the mean's error. In 101 test designs the innermost atoms alone moved the mean by at most about 0.25 eV.", "bulk_HSE06_and_r2SCAN_edges_seconds_on_16_CPUs": 9, "structure_relaxed_by_PET_MAD": {"cell_angstrom": [[-5.619, 3.973, 0.0], [-8.428, -7.946, 0.0], [0.0, 0.0, 26.972]], "elements": ["F", "F", "F", "F", "F", "F", "F", "Li", "Li", "Li", "Li", "Li", "Li", "Li", "F", "F", "F", "F", "F", "F", "F", "Li", "Li", "Li", "Li", "Li", "Li", "Li", "F", "F", "F", "F", "F", "F", "F", "Li", "Li", "Li", "Li", "Li", "Li", "Li", "F", "F", "F", "F", "F", "F", "F", "Li", "Li", "Li", "Li", "Li", "Li", "Li", "F", "F", "F", "F", "F", "F", "F", "Li", "Li", "Li", "Li", "Li", "Li", "Li", "F", "F", "F", "F", "F", "F", "F", "Li", "Li", "Li", "Li", "Li", "Li", "Li", "Rh", "Rh", "Rh", "Rh", "Rh", "Rh", "Rh", "Rh", "Rh", "Rh", "Rh", "Rh", "Rh", "Rh", "Rh", "Rh", "Rh", "Rh", "Rh", "Rh", "Rh", "Rh", "Rh", "Rh", "Rh", "Rh", "Rh", "Rh", "Rh", "Rh", "Rh", "Rh", "Rh", "Rh", "Rh", "Rh", "Rh", "Rh", "Rh", "Rh", "Rh", "Rh", "Rh", "Rh", "Rh", "Rh", "Rh", "Rh", "Rh", "Rh", "Rh", "Rh"], "positions_angstrom": [[-11.241, -1.986, 5.5], [-8.432, -1.986, 5.5], [-2.813, -1.986, 5.5], [-5.622, -1.986, 5.5], [-5.622, 1.988, 5.5], [-2.813, 1.988, 5.5], [-8.432, -5.959, 5.5], [-11.239, -3.98, 5.62], [-8.429, -3.98, 5.62], [-8.429, -0.006, 5.62], [-5.62, -3.98, 5.62], [-5.62, -0.006, 5.62], [-2.81, -0.006, 5.62], [-5.62, 3.967, 5.62], [-9.836, -3.972, 6.854], [-7.026, -3.972, 6.854], [-7.026, 0.001, 6.854], [-4.217, -3.972, 6.854], [-4.217, 0.001, 6.854], [-1.407, 0.001, 6.854], [-12.645, -3.972, 6.854], [-9.837, -1.989, 6.802], [-7.028, -1.989, 6.802], [-7.028, 1.984, 6.802], [-4.218, -1.989, 6.802], [-4.218, 1.984, 6.802], [-9.837, -5.962, 6.802], [-7.028, -5.962, 6.802], [-11.238, -1.987, 8.314], [-8.428, -1.987, 8.314], [-2.81, -1.987, 8.314], [-5.619, -1.987, 8.314], [-5.619, 1.987, 8.314], [-2.81, 1.987, 8.314], [-8.428, -5.96, 8.314], [-11.238, -3.973, 8.314], [-8.428, -3.973, 8.314], [-8.428, 0.0, 8.314], [-5.619, -3.973, 8.314], [-5.619, -0.0, 8.314], [-2.81, -0.0, 8.314], [0.0, 0.0, 8.314], [-9.835, -3.974, 9.741], [-7.04, -3.972, 9.739], [-7.037, 0.004, 9.71], [-4.236, -3.969, 9.73], [-4.214, 0.0, 9.702], [-1.394, -0.002, 9.726], [-12.631, -3.976, 9.738], [-9.838, -1.978, 9.674], [-7.03, -1.973, 9.664], [-7.025, 1.983, 9.647], [-4.218, -1.977, 9.652], [-4.213, 1.973, 9.659], [-9.831, -5.972, 9.672], [-7.023, -5.962, 9.678], [-11.26, -1.975, 11.202], [-8.48, -1.96, 11.183], [-2.832, -1.981, 11.132], [-5.672, -1.966, 11.155], [-5.599, 1.974, 11.142], [-2.774, 1.962, 11.18], [-8.415, -5.976, 11.2], [-11.225, -3.992, 11.184], [-8.443, -3.964, 11.183], [-8.469, 0.025, 11.173], [-5.657, -3.942, 11.181], [-5.636, 0.002, 11.163], [-2.805, -0.022, 11.169], [0.025, -0.031, 11.178], [-9.827, -3.977, 12.54], [-7.07, -3.917, 12.542], [-7.086, 0.051, 12.483], [-4.294, -3.891, 12.538], [-4.217, -0.024, 12.461], [-1.352, -0.083, 12.524], [-12.595, -4.031, 12.541], [-9.87, -1.961, 12.463], [-7.08, -1.926, 12.435], [-7.028, 1.962, 12.367], [-4.253, -1.951, 12.395], [-4.19, 1.929, 12.415], [-9.804, -6.011, 12.46], [-7.026, -5.958, 12.471], [-23.81, -8.0, 14.804], [-26.405, -8.286, 14.805], [-20.13, -5.26, 14.969], [-22.729, -5.574, 14.985], [-25.335, -5.874, 14.987], [-22.321, -10.142, 14.987], [-16.492, -2.497, 14.983], [-19.075, -2.812, 14.958], [-21.648, -3.133, 14.898], [-18.616, -7.417, 14.837], [-21.214, -7.711, 14.813], [-14.949, -4.608, 14.832], [-17.54, -4.929, 14.922], [-22.455, -8.608, 17.072], [-25.055, -8.908, 17.054], [-18.769, -5.898, 17.074], [-21.362, -6.197, 17.102], [-23.961, -6.491, 17.119], [-26.56, -6.788, 17.13], [-15.109, -3.118, 17.137], [-17.7, -3.427, 17.141], [-20.29, -3.738, 17.134], [-22.88, -4.044, 17.115], [-19.856, -8.314, 17.093], [-19.222, -1.275, 17.035], [-16.184, -5.58, 17.044], [-21.064, -9.243, 19.285], [-23.658, -9.549, 19.285], [-17.39, -6.492, 19.285], [-19.984, -6.798, 19.285], [-22.577, -7.104, 19.285], [-25.17, -7.409, 19.285], [-13.716, -3.742, 19.285], [-16.31, -4.047, 19.285], [-18.903, -4.353, 19.285], [-21.496, -4.659, 19.285], [-24.09, -4.964, 19.285], [-17.822, -1.908, 19.285], [-20.416, -2.214, 19.285], [-23.802, -8.02, 21.472], [-26.395, -8.326, 21.472], [-20.128, -5.27, 21.472], [-22.721, -5.576, 21.472], [-25.314, -5.881, 21.472], [-22.289, -10.16, 21.472], [-16.454, -2.519, 21.472], [-19.047, -2.825, 21.472], [-21.64, -3.13, 21.472], [-18.615, -7.409, 21.472], [-21.208, -7.715, 21.472], [-14.941, -4.659, 21.472], [-17.534, -4.964, 21.472]]}, "structure_relaxed_by_DFT": {"cell_angstrom": [[-5.619, 3.973, 0.0], [-8.428, -7.946, 0.0], [0.0, 0.0, 26.972]], "elements": ["F", "F", "F", "F", "F", "F", "F", "Li", "Li", "Li", "Li", "Li", "Li", "Li", "F", "F", "F", "F", "F", "F", "F", "Li", "Li", "Li", "Li", "Li", "Li", "Li", "F", "F", "F", "F", "F", "F", "F", "Li", "Li", "Li", "Li", "Li", "Li", "Li", "F", "F", "F", "F", "F", "F", "F", "Li", "Li", "Li", "Li", "Li", "Li", "Li", "F", "F", "F", "F", "F", "F", "F", "Li", "Li", "Li", "Li", "Li", "Li", "Li", "F", "F", "F", "F", "F", "F", "F", "Li", "Li", "Li", "Li", "Li", "Li", "Li", "Rh", "Rh", "Rh", "Rh", "Rh", "Rh", "Rh", "Rh", "Rh", "Rh", "Rh", "Rh", "Rh", "Rh", "Rh", "Rh", "Rh", "Rh", "Rh", "Rh", "Rh", "Rh", "Rh", "Rh", "Rh", "Rh", "Rh", "Rh", "Rh", "Rh", "Rh", "Rh", "Rh", "Rh", "Rh", "Rh", "Rh", "Rh", "Rh", "Rh", "Rh", "Rh", "Rh", "Rh", "Rh", "Rh", "Rh", "Rh", "Rh", "Rh", "Rh", "Rh"], "positions_angstrom": [[-11.241, -1.986, 5.5], [-8.432, -1.986, 5.5], [-2.813, -1.986, 5.5], [-5.622, -1.986, 5.5], [-5.622, 1.988, 5.5], [-2.813, 1.988, 5.5], [-8.432, -5.959, 5.5], [-11.239, -3.98, 5.62], [-8.429, -3.98, 5.62], [-8.429, -0.006, 5.62], [-5.62, -3.98, 5.62], [-5.62, -0.006, 5.62], [-2.81, -0.006, 5.62], [-5.62, 3.967, 5.62], [-9.836, -3.972, 6.854], [-7.026, -3.972, 6.854], [-7.026, 0.001, 6.854], [-4.217, -3.972, 6.854], [-4.217, 0.001, 6.854], [-1.407, 0.001, 6.854], [-12.645, -3.972, 6.854], [-9.837, -1.989, 6.802], [-7.028, -1.989, 6.802], [-7.028, 1.984, 6.802], [-4.218, -1.989, 6.802], [-4.218, 1.984, 6.802], [-9.837, -5.962, 6.802], [-7.028, -5.962, 6.802], [-11.238, -1.987, 8.314], [-8.428, -1.987, 8.314], [-2.81, -1.987, 8.314], [-5.619, -1.987, 8.314], [-5.619, 1.987, 8.314], [-2.81, 1.987, 8.314], [-8.428, -5.96, 8.314], [-11.238, -3.973, 8.314], [-8.428, -3.973, 8.314], [-8.428, 0.0, 8.314], [-5.619, -3.973, 8.314], [-5.619, 0.0, 8.314], [-2.81, 0.0, 8.314], [0.0, 0.0, 8.314], [-9.831, -3.972, 9.715], [-7.034, -3.972, 9.711], [-7.031, 0.002, 9.672], [-4.228, -3.972, 9.695], [-4.21, 0.001, 9.666], [-1.392, 0.001, 9.688], [-12.63, -3.972, 9.708], [-9.837, -1.979, 9.678], [-7.029, -1.974, 9.666], [-7.02, 1.984, 9.655], [-4.216, -1.978, 9.656], [-4.207, 1.978, 9.662], [-9.826, -5.966, 9.674], [-7.022, -5.959, 9.682], [-11.249, -1.977, 11.16], [-8.465, -1.965, 11.138], [-2.815, -1.982, 11.086], [-5.654, -1.969, 11.105], [-5.591, 1.978, 11.096], [-2.768, 1.971, 11.129], [-8.406, -5.968, 11.156], [-11.218, -3.988, 11.174], [-8.437, -3.96, 11.174], [-8.459, 0.028, 11.143], [-5.648, -3.941, 11.164], [-5.62, 0.007, 11.125], [-2.782, -0.017, 11.136], [0.036, -0.027, 11.157], [-9.822, -3.979, 12.511], [-7.058, -3.912, 12.504], [-7.057, 0.047, 12.407], [-4.269, -3.888, 12.469], [-4.196, -0.02, 12.389], [-1.347, -0.072, 12.449], [-12.592, -4.04, 12.499], [-9.854, -1.937, 12.429], [-7.056, -1.92, 12.394], [-7.014, 1.969, 12.352], [-4.233, -1.947, 12.359], [-4.184, 1.928, 12.382], [-9.804, -6.009, 12.422], [-7.018, -5.956, 12.439], [-23.829, -7.999, 14.839], [-26.432, -8.291, 14.843], [-20.141, -5.248, 14.964], [-22.734, -5.563, 14.975], [-25.338, -5.869, 14.979], [-22.326, -10.144, 14.981], [-16.497, -2.504, 14.98], [-19.083, -2.817, 14.967], [-21.66, -3.132, 14.924], [-18.626, -7.414, 14.879], [-21.225, -7.709, 14.848], [-14.978, -4.615, 14.878], [-17.559, -4.929, 14.931], [-22.452, -8.622, 17.091], [-25.047, -8.923, 17.08], [-18.774, -5.892, 17.099], [-21.368, -6.197, 17.11], [-23.964, -6.498, 17.119], [-26.56, -6.797, 17.128], [-15.108, -3.126, 17.141], [-17.7, -3.434, 17.151], [-20.291, -3.743, 17.148], [-22.882, -4.05, 17.13], [-19.857, -8.324, 17.107], [-19.212, -1.286, 17.077], [-16.183, -5.578, 17.082], [-21.069, -9.251, 19.287], [-23.663, -9.557, 19.287], [-17.396, -6.5, 19.287], [-19.989, -6.806, 19.287], [-22.582, -7.112, 19.287], [-25.176, -7.417, 19.287], [-13.722, -3.75, 19.287], [-16.315, -4.055, 19.287], [-18.908, -4.361, 19.287], [-21.502, -4.666, 19.287], [-24.095, -4.972, 19.287], [-17.828, -1.916, 19.287], [-20.421, -2.222, 19.287], [-23.807, -8.028, 21.474], [-26.4, -8.334, 21.474], [-20.133, -5.278, 21.474], [-22.726, -5.583, 21.474], [-25.32, -5.889, 21.474], [-22.294, -10.168, 21.474], [-16.459, -2.527, 21.474], [-19.052, -2.833, 21.474], [-21.646, -3.138, 21.474], [-18.62, -7.417, 21.474], [-21.214, -7.723, 21.474], [-14.946, -4.666, 21.474], [-17.54, -4.972, 21.474]]}, "run_times": ["search of a film's placings with PET-MAD (136 atoms): 49 s on 16 vCPUs (Intel Xeon).", "r²SCAN+rVV10 relaxation of a slab, 5 runs (52 to 136 atoms): 40 to 354 s each on 16 vCPUs (AMD EPYC, Intel Xeon).", "r²SCAN+rVV10 levels of a slab (136 atoms): 72 s on 16 vCPUs (Intel Xeon)."]}